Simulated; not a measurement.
{"formula": "BaGa3Cr9O19", "space_group": "P6_3mc", "property": "refractive index and optical absorption", "method": {"name": "r²SCAN+U by independent particles, moved to HSE06's gap, without excitons, local fields, phonons or spin–orbit coupling", "program": "dft", "known_error": "We have no test on magnets, and in our tests on 54 other crystals with direct gaps over 1.2 eV, it missed the refractive index measured below the gap by 3% on average."}, "notes": ["In a magnet one shift for all transitions is crude, and those within an ion's own shell, which colour many such crystals, are missing. Its magnetic order, with its orbitals, has less symmetry than the given structure, and so adds to any difference between polarisations. Domains, or warmth, would average that part out.", "The onsets share the error of HSE06's gap. In our tests on 44 magnetic insulators of 3d metals, HSE06 missed the measured gap, mostly an edge of absorption, by 0.7 eV on average, and was usually too wide.", "The remaining notes are on the crystal's structure and ground state.", "In our tests on oxides, the gap in r²SCAN with a U missed measured ones by 0.5 eV on average, and was about as often too wide as too narrow.", "r²SCAN+U can choose the wrong magnetic order, or give one to a crystal that really has none."], "caution": "Some of these results are doubtful; see the notes after them.", "values": {"refractive_index_at_long_wavelengths": 2.1, "electronic_permittivity": 4.43, "refractive_index_at_589_nm": 2.16, "refractive_index_at_589_nm_by_polarisation": {"across c": 2.17, "along c": 2.13}, "birefringence_at_long_wavelengths": 0.044, "birefringence_at_589_nm": 0.047, "abbe_number": 29, "onset_of_direct_absorption_at_1_per_μm_eV": 3.91, "onset_above_band_gap_eV": 0.23, "onset_of_direct_absorption_at_10_per_μm_eV": 4.87, "direct_absorption_at_589_nm_per_μm": 0, "efficiency_of_an_ideal_solar_cell_0.5_μm_thick_by_direct_absorption_percent": 0.1}, "structure": {"cell": {"a": 5.815, "c": 22.897}, "sites": [["Ba", "2b", "1/3", "2/3", 0.0006], ["Ga", "2a", 0, 0, 0.0114], ["Ga", "2b", "1/3", "2/3", 0.2803], ["Ga", "2b", "1/3", "2/3", 0.7249], ["Cr", "2a", 0, 0, 0.2522], ["Cr", "2b", "1/3", "2/3", 0.444], ["Cr", "2b", "1/3", "2/3", 0.5609], ["Cr", "6c", 0.1675, 0.8325, 0.8588], ["Cr", "6c", 0.1687, 0.8313, 0.146], ["O", "2a", 0, 0, 0.101], ["O", "2a", 0, 0, 0.4014], ["O", "2b", "1/3", "2/3", 0.1976], ["O", "2b", "1/3", "2/3", 0.8068], ["O", "6c", 0.1569, 0.8431, 0.7], ["O", "6c", 0.1569, 0.8431, 0.304], ["O", "6c", 0.1816, 0.8184, 0.5033], ["O", "6c", 0.4957, 0.5043, 0.1035], ["O", "6c", 0.4968, 0.5032, 0.9012]], "relaxed_in": "r²SCAN+U (U = 1 eV on Cr)", "starting_structure": "a guess, made by putting other elements into another crystal's structure, and relaxing or resizing it with learned potentials"}, "ground_state": {"method": "r²SCAN+U", "program": "dft", "energy_above_hull_meV_per_atom": 0, "magnetic_order": "antiferromagnetic"}, "notes_on_the_results": {"notes": ["Every transition is moved up by 1.42 eV, which makes the least direct gap 3.68 eV, as in HSE06. That is also its band gap.", "The transition across r²SCAN+U's least direct gap is forbidden or nearly so: its Kane energy 2|p|²/m is under 0.01 eV. The first transition at that point whose mean Kane energy is 1 eV or more lies 2.22 eV higher.", "Some polarisation reaches 1 per μm at 3.89 eV, and at 3.97 eV all of them do, a spread of 0.09 eV. By axis, it is first reached at 3.94 eV across c and 3.89 eV along c.", "Up to 11 eV, the mean ε₂, smoothed by 0.1 eV, has a peak of 6.6 at 7.8 eV.", "The order of its spins splits polarisations that the given structure makes alike, so the spread of the onsets is unsure, and the birefringence may owe something to that order.", "The remaining notes are on the crystal's structure and ground state.", "In its magnetic order, a distortion strains the crystal by up to 0.2% and shifts atoms by up to 0.02 Å, which is averaged out in the structure that is given."]}, "run_times": {"this_property": ["HSE06 single point with band energies (128 atoms, 6 k-points, bands at 2 k-points, spin-polarised): 11 min on 32 vCPUs (Intel Xeon).", "r²SCAN+U single point with independent-particle optics (128 atoms, 30 k-points, 1,095 bands, k·p interpolation between the k-points, spin-polarised): 32 min on 32 vCPUs (Intel Xeon).", "r²SCAN+U single point with independent-particle optics (128 atoms, 30 k-points, 1 k-point for the optics, 366 empty bands, spin-polarised): 37 min on 32 vCPUs (Intel Xeon).", "Together these used 43 vCPU-hours."]}}